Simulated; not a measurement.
{"formula": "C14H10N4", "space_group": "P-1", "property": "refractive index and optical absorption", "method": {"name": "r²SCAN+rVV10 by independent particles, moved to HSE06's gap, without excitons, local fields, phonons or spin–orbit coupling", "program": "dft", "known_error": "In our tests on three crystals of molecules or rare-gas atoms the refractive index was 6 to 9% too high, partly because their relaxed cells are denser than the measured ones."}, "notes": ["Local fields, which are strong in a molecule or a molecular ion, would lower the index most along its bonds, and can halve the birefringence.", "The onsets rest on HSE06's gap, which is too narrow in such crystals, and leave out excitons, which lower a real edge and so take back much of that error, or reverse it. In our two tests, that gap lay 0.3 and 0.4 eV above the measured edge of absorption.", "Coordinates of k are in the reciprocal axes of the conventional cell.", "The remaining notes are on the crystal's structure and ground state.", "In a crystal of molecules, the gap in r²SCAN+rVV10 was typically 35 to 45% narrower than by G₀W₀ in our tests."], "values": {"refractive_index_at_long_wavelengths": 1.88, "electronic_permittivity": 3.58, "refractive_index_at_589_nm": 1.95, "refractive_index_at_589_nm_by_polarisation": {"at 28° from b": 1.6, "at 29° from a": 1.96, "at 37° from c": 2.29}, "birefringence_at_long_wavelengths": 0.579, "birefringence_at_589_nm": 0.688, "abbe_number": 16, "onset_of_direct_absorption_at_1_per_μm_eV": 3.54, "onset_above_band_gap_eV": 0.07, "onset_of_direct_absorption_at_10_per_μm_eV": 4.13, "direct_absorption_at_589_nm_per_μm": 0, "efficiency_of_an_ideal_solar_cell_0.5_μm_thick_by_direct_absorption_percent": 1.1}, "structure": {"cell": {"a": 6.31, "b": 6.607, "c": 7.002, "alpha": 109.9, "beta": 90.33, "gamma": 107.26}, "sites": [["C", "2i", 0.0034, 0.3003, 0.1001], ["C", "2i", 0.1643, 0.1599, 0.7496], ["C", "2i", 0.2297, 0.3158, 0.1123], ["C", "2i", 0.3113, 0.238, 0.9271], ["C", "2i", 0.3453, 0.6004, 0.4657], ["C", "2i", 0.3672, 0.4094, 0.3108], ["C", "2i", 0.4771, 0.6898, 0.6526], ["H", "2i", 0.0741, 0.6456, 0.7617], ["H", "2i", 0.2165, 0.0999, 0.5985], ["H", "2i", 0.2312, 0.6841, 0.4357], ["H", "2i", 0.4845, 0.2417, 0.9196], ["H", "2i", 0.4652, 0.8419, 0.7703], ["N", "2i", 0.0494, 0.8482, 0.251], ["N", "2i", 0.1307, 0.7799, 0.0733]], "relaxed_in": "r²SCAN+rVV10", "starting_structure": "a measured one from the Crystallography Open Database"}, "ground_state": {"method": "r²SCAN+rVV10", "program": "dft", "energy_above_hull_meV_per_atom": 289, "magnetic_order": "none"}, "notes_on_the_results": {"notes": ["Every transition is moved up by 0.93 eV, which makes the least direct gap 3.54 eV, as in HSE06. The band gap in HSE06 is 3.46 eV, and without phonons nothing is absorbed between the two.", "The transition across r²SCAN+rVV10's least direct gap, at a point near k = (0.39, 0.3, −0.12), is weak: its Kane energy 2|p|²/m is 0.60 eV, as a mean over polarisations. The first transition at that point whose mean Kane energy is 1 eV or more lies 0.65 eV higher.", "Some polarisation reaches 1 per μm at 3.54 eV, and at 4.29 eV all of them do, a spread of 0.76 eV. The first polarisation lies at 42° from c and the last at 25° from a, 89° apart.", "Up to 11 eV, the mean ε₂, smoothed by 0.1 eV, has 5 peaks, of which the lowest in energy and the most prominent are 1.2 at 3.7 eV, 4.4 at 4.4 eV, 5.0 at 6.5 eV and 4.4 at 6.9 eV.", "The mean indices, the absorption, its onsets and the efficiency are from n and k averaged over the three principal polarisations, whose permittivities are the eigenvalues of the complex tensor. The electronic permittivity is the mean of those eigenvalues in the static limit, and so needn't be the mean index squared.", "The remaining notes are on the crystal's structure and ground state.", "Its volume ends 6% smaller than in the measured structure from which it began. The calculation leaves out thermal and zero-point expansion."]}, "run_times": {"this_property": ["HSE06 single point with band energies (28 atoms, 36 k-points, bands at 7 k-points): 17 s on 16 vCPUs (AMD EPYC).", "r²SCAN+rVV10 single point with independent-particle optics (28 atoms, 72 k-points, 36-point k-mesh for the optics, 109 bands, k·p interpolation between the k-points): 24 s on 16 vCPUs (Intel Xeon).", "r²SCAN+rVV10 single point with independent-particle optics (28 atoms, 72 k-points, 1 k-point for the optics, 39 empty bands): 13 s on 16 vCPUs (Intel Xeon).", "Together these used 14 vCPU-minutes."]}}